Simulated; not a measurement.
{"formula": "Ce2Ru2Sn", "space_group": "Cmmm", "property": "band gap", "method": {"name": "HSE06, without phonons or spin–orbit coupling", "program": "dft", "known_error": "In our tests HSE06 closed several narrow gaps, of up to 0.3 eV, and an optical one of 0.75 eV. A zero can also be false where the real crystal has a lower symmetry."}, "notes": ["The remaining notes are on the crystal's structure and ground state.", "r²SCAN leaves the 4f electron of trivalent Ce at the Fermi level, which can make an insulator a metal. A partly filled 4f shell has several states in r²SCAN, and a calculation can end in one that is up to 0.1 eV per atom above the lowest."], "structure": {"cell": {"a": 3.808, "b": 15.45, "c": 3.742}, "sites": [["Ce", "4i", 0, 0.1457, 0], ["Ru", "4j", 0, 0.3244, 0.5], ["Sn", "2c", 0.5, 0, 0.5]], "relaxed_in": "r²SCAN", "starting_structure": "a calculated one from the Alexandria database"}, "values": {"band_gap_eV": 0.0, "band_gap_with_spin_orbit_eV": null}, "ground_state": {"method": "r²SCAN", "program": "dft", "energy_above_hull_meV_per_atom": 64, "band_gap_eV": 0.0, "band_gap_with_spin_orbit_eV": 0.0, "magnetic_order": "none"}, "notes_on_the_results": {"notes": ["HSE06 with spin–orbit coupling wasn't run, since so plain a metal would have no gap with it either."]}, "run_times": {"this_property": ["HSE06 single point with band energies (5 atoms, 189 k-points, bands at 14 k-points): 6.4 min on 16 vCPUs (Intel Xeon)."]}}